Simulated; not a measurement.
{"material": "amorphous Ti₄₈Ta₂₅Ge₂₀Nb₇ oxide", "nominal_atomic_percent": {"Ge": 6.33, "Nb": 2.22, "O": 68.35, "Ta": 7.91, "Ti": 15.19}, "how_its_cells_were_made": "The learned potential PET-MAD-S 1.6 cooled 6 melts of about 99 atoms (starting temperature 2700 to 4000 K) at 60 to 87 K/ps, with its pressure corrected to DFT's, to 45% of their starting temperature, and then to 300 K in a few ps. VASP, in r²SCAN+rVV10 without spin, then relaxed each glass's atoms and volume at 0 K. Springs kept the hot anions from pairing. So fast a quench leaves more disorder than a real glass has, and the composition may really crystallise or unmix.", "cell": "Number 1 of 6. One cell's values scatter about the glass's.", "atoms_in_the_cell": {"Ge": 6, "Nb": 2, "O": 67, "Ta": 8, "Ti": 15}, "structure": {"method": "A learned potential's quench, last relaxed in r²SCAN+rVV10 by our DFT code.", "cubic_cell_side_angstrom": 10.655, "positions_angstrom": {"Ge": [[0.74, 7.44, 3.89], [1.0, 8.53, 9.89], [3.42, 8.87, 3.93], [4.84, 9.02, 8.71], [8.41, 5.1, 10.53], [1.3, 2.99, 4.4]], "Nb": [[1.16, 6.67, 1.23], [0.33, 0.76, 6.13]], "O": [[0.19, 1.24, 1.15], [7.18, 6.17, 6.39], [4.22, 4.17, 2.89], [5.09, 2.95, 0.88], [0.81, 10.2, 9.48], [3.8, 9.46, 10.0], [4.2, 9.8, 7.31], [7.11, 3.74, 2.47], [0.63, 1.16, 4.27], [2.57, 0.45, 2.26], [5.25, 1.99, 3.56], [6.61, 8.99, 0.85], [8.73, 2.41, 3.77], [2.34, 7.28, 10.38], [3.98, 10.37, 4.61], [0.68, 9.52, 6.6], [0.39, 3.64, 2.98], [9.09, 7.96, 7.47], [8.09, 6.32, 1.12], [7.8, 8.29, 2.93], [6.55, 3.49, 5.27], [8.29, 3.24, 7.45], [9.18, 10.6, 5.75], [0.19, 2.73, 9.79], [10.45, 7.56, 0.09], [9.08, 10.23, 0.32], [2.46, 4.29, 5.07], [1.32, 4.43, 8.22], [1.2, 5.01, 0.39], [3.73, 4.99, 9.7], [4.6, 2.26, 6.29], [8.4, 1.94, 10.0], [4.68, 0.6, 1.16], [4.24, 8.68, 2.37], [8.5, 5.23, 4.22], [4.77, 5.15, 5.28], [6.53, 9.45, 8.66], [9.88, 5.39, 6.8], [6.86, 4.17, 10.42], [7.26, 8.86, 5.72], [2.18, 0.95, 6.54], [9.4, 4.09, 1.08], [1.28, 6.78, 5.46], [2.9, 2.26, 3.96], [9.94, 8.06, 4.87], [10.43, 1.64, 7.78], [10.39, 6.83, 2.58], [6.84, 0.84, 6.71], [1.5, 9.18, 1.15], [9.02, 10.45, 8.45], [5.94, 1.95, 8.9], [4.97, 7.28, 8.67], [7.22, 1.18, 1.44], [5.44, 6.12, 0.67], [7.42, 6.28, 9.27], [2.43, 2.8, 1.2], [0.28, 2.98, 5.9], [9.74, 9.96, 2.87], [1.05, 7.48, 8.35], [6.12, 6.17, 3.21], [7.38, 0.04, 3.58], [1.6, 9.08, 3.8], [9.46, 4.98, 9.12], [3.12, 6.13, 7.35], [2.18, 6.72, 2.84], [3.83, 7.62, 5.02], [5.74, 4.39, 7.9]], "Ta": [[10.33, 3.69, 7.77], [9.97, 0.84, 9.76], [0.66, 3.17, 0.95], [6.65, 7.3, 1.74], [6.53, 2.75, 7.14], [5.5, 5.6, 9.29], [7.7, 9.94, 7.29], [8.54, 9.3, 4.42]], "Ti": [[2.3, 5.81, 8.93], [3.87, 0.52, 6.2], [3.55, 9.87, 1.12], [4.31, 3.4, 4.71], [3.84, 1.98, 2.14], [5.54, 4.49, 1.77], [0.2, 7.84, 6.74], [7.93, 10.06, 1.63], [6.76, 5.35, 4.87], [8.5, 6.23, 7.66], [8.98, 4.01, 3.03], [0.79, 10.47, 2.33], [6.66, 2.23, 10.48], [7.06, 1.82, 3.21], [3.14, 6.02, 5.59]]}}, "density": {"method": "The volume that VASP's r²SCAN+rVV10 gave after the learned potential's quench.", "known_error": "It was 4% from the measured density (root mean square) in 45 oxide glasses and dense films.", "g_per_cm3": 5.3}, "thermal_conductivity": {"method": "Calculated by the harmonic theory of Allen and Feldman, in r²SCAN+rVV10 without spin, by our plane-wave PAW DFT code. That relaxed the cell's atoms again at its volume, to 0.003 eV/Å, and found its force constants by perturbation theory, at 500 eV and Γ. They were interpolated to 4×4×4 wavevectors, with the long-ranged forces of the Born charges. A mode's diffusivity sums its couplings to the others by the heat flux, and we gave that sum's delta function a Gaussian's standard deviation of 1.2 meV, which is four spacings of the lower half of the modes. The modes have Bose–Einstein statistics, and the structure is frozen at every temperature. Anharmonicity, the long free paths of sound waves, any electrons' heat and a film's interfaces are left out.", "known_error": "It usually reads low, and it failed its check on films. For about 55 bulk oxide glasses at room temperature, it gave a median 0.8 of the measured value, and 0.65 to 1.1 for eight in ten. About a quarter of those were measured as diffusivities, which we multiplied by our own heat capacities. For 19 oxide and nitride films the median was 0.8 too, but that range was 0.5 to 1.6, and it predicted the changes between one laboratory's films no better than assuming none. In–Zn and In–Ga–Zn oxides read 0.45 to 0.75, and no oxide of Hf or Zr could be checked. Other temperatures are nearly unchecked, and the cold values can be much lower still, as Si₃N₄'s was at 100 K.", "cautions": ["Some of these results are doubtful; see the notes after them."], "at_300_k_w_per_m_k": 0.888, "along_x_y_and_z_at_300_k_w_per_m_k": [0.785, 0.956, 0.924], "by_temperature_w_per_m_k": {"100 K": 0.423, "150 K": 0.597, "200 K": 0.725, "250 K": 0.819, "300 K": 0.888, "400 K": 0.979, "500 K": 1.03, "600 K": 1.06}, "notes_on_the_results": {"cautions": ["In this cell, some interpolated modes away from Γ are imaginary, and are left out."]}}, "dielectric_response": {"method": "Perturbation theory in r²SCAN+rVV10 by our DFT code, on a shifted 2×2×2 mesh, with the ions' part from the harmonic modes at Γ. One soft mode can dominate that part in a cell.", "known_error": "These weren't themselves checked against measurements. In 356 oxide cells both constants were a median 2% above those of a method in VASP, whose static constant erred by about 25% against measured oxides. That one was 1.6 to 1.8 times too high for five of nine films with much La or Zr, and only 0.4 to 0.6 of the four highest measured constants, those of Nb₂O₅, SrTa₂O₆, LaLuO₃ and a bismuth borate.", "electronic_dielectric_constant": 4.68, "static_dielectric_constant": 22.0, "mean_born_charges_e": {"Ge": 4.11, "Nb": 6.03, "O": -2.45, "Ta": 6.82, "Ti": 4.86}}, "run_times": ["r²SCAN+rVV10 relaxation, perturbation theory with a field and Allen–Feldman sums in our DFT code (98 atoms): 472 s on 16 vCPUs (AMD EPYC)."]}